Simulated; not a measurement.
{"title": "Selective deposition: binding and first reactions of SiH₃Me [methylsilane] on Si(110), with one H on each top Si atom", "notation": "A star marks what is bound to the surface. Me is methyl.", "series": [{"series": "Selective deposition: SiH₃Me [methylsilane] on each surface", "what_changes": "the surface"}, {"series": "Selective deposition: each precursor on Si(110), with one H on each top Si atom", "what_changes": "the precursor"}], "method": {"slab": "The slab was cut from the bulk crystal, with 5 atomic layers and an H-capped back. The lowest layer and its H are held. For this record DFT relaxed all but the 24 held atoms of the slab's 84 (Si₆₀H₂₄), in a periodic cell of 11.53 by 10.87 Å at 90° (1.25 nm²) that is 27.5 Å high.", "dft": "Plane-wave PAW DFT, with a cutoff of 510 eV (around which the plane waves fade out), a 2×2 mesh of k-points shifted from Γ by 0.5 and 0.5 of a step, Gaussian smearing of 0.01 eV and a dipole correction. Each gas is one molecule in a box, at the same cutoff. Structures were converged on r²SCAN+rVV10's own forces, to 0.03 eV/Å unless a doubt says otherwise, by our optimiser, in which a learned potential only chooses the next point. Each energy is then a single point with a search for lower electronic states, magnetic ones included. The values in HSE06-D3(BJ), optB88-vdW, rev-vdW-DF2 and ωB97M-V are such single points on r²SCAN+rVV10's structures, and not those methods' own minima or saddles.", "search_for_poses": "Poses of the whole molecule were proposed by the learned potential PET-MAD-S 1.6.0 and another learned potential, from 240 starts and by brief heating. DFT relaxed 6 of the lowest. The bound state is the lowest that stayed whole, of those and of the reactions' own starts, and a lower one may exist.", "search_for_reactions": "The sorts of reaction were chosen by rule, from the molecule's groups and the face's sites. Each was searched with the potential PET-MAD (PET-MAD-S 1.6, learned from r²SCAN without spin), with D3(BJ) added, from many docked starts at a few sites of each kind and from the lowest poses, by climbing from half-made bonds and by driving them. A second search with a learned potential proposed further paths. DFT followed the likeliest paths of the likeliest sorts, going by their tops and by how firmly their products are held. A product is its own path's, and a lower one may lie at another site. A saddle has a negative curvature in DFT, and was followed down on both sides. No barrier was searched for between the gas, the bound state and a path's own start. A lower path, or another reaction altogether, may exist.", "warnings": "The optimiser's points go through the program's interface for dynamics, which can warn of a trajectory's energy whenever the search jumps to an unrelated structure. A real change of electronic state at a given structure shows against its single point, and is then listed as a doubt.", "states": "All of these are r²SCAN+rVV10's, unless a key names another method. An atom's number is its place in the cell, and a bonded neighbour is any atom within about 1.3 times the sum of the covalent radii, which at a saddle can be a mere contact. Energies count from the surface before the step, with any arriving gas far away. An imaginary wavenumber is from DFT's curvature along a direction that the optimiser's model gave, so its size is a lower limit. Bader's charges are left out where their basins were doubtful, and on a slab with covalent bonds between like atoms, where their signs can mislead. Löwdin's are on another scale, and are too positive by the electrons that their orbitals miss, as their mean shows. A slab's gap and edges are those of the whole thin slab at its k-points, surface states and underside included, so they aren't the material's own. Those points omit Γ, so they can overstate even the slab's gap, and serve only to compare states. Where a molecule has no bound empty level, its LUMO is a state of its box. The dipole is the whole cell's, and is positive where its positive end is on top. Lists of vibrations hold the other atoms still, and so can give a smaller imaginary one. Positions are those of the molecule and the atoms that hold it, with the vacuum along +z."}, "known_errors": ["This method's transition states missed our check against measurements: r²SCAN+rVV10 put 18 of 19, mostly of small molecules on silicon and metals, lower against the gas than experiments do, and was off by 0.38 eV on average (76% of their mean size, or 3.7 decades in a rate at 250 °C), and rev-vdW-DF2 by 0.30 eV (59%). A second check judged r²SCAN+rVV10's mean errors by pass marks that we fixed beforehand. Its measurements are mostly of small molecules, and its desorptions mostly of weakly bound ones, near 200 K. The 55 free-energy barriers to desorption from metals were 22% off, mostly too high, which passes, but is no better than guessing one value for all (rev-vdW-DF2 was 30% off, mostly too low, and misses). Without Au and Ag r²SCAN+rVV10's error is 32%, which would miss. The 31 on bare oxides and graphite were 18% off, which passes (rev-vdW-DF2 was 29% off, and misses). The 20 prefactors of desorption were 1.5 decades off, mostly too high, which only just passes, but is no better than guessing one value for all. The 16 free-energy barriers to a first reaction on metals were 26% off, mostly too low, which misses (rev-vdW-DF2 was 26% off, mostly too low, and misses). The 14 free-energy barriers to a layer's decomposition on metals were 51% off, mostly too high, which misses, and is no better than guessing one value for all (rev-vdW-DF2 was 50% off, and misses). The worst was four times too high, in a perfect layer that left its fragments no free site, and 3 more layers gave no value. The 10 chances that a precursor reacts at a collision were 4.2 decades off, too high in 8, which misses, and is no better than guessing one value for all (rev-vdW-DF2 was 4.0 decades off, too high in 8, and misses). About half of those references are our estimates from the dose that saturates a face, whereas the calculation is for its best site. The 12 chances that H₂ or CH₄ reacts at a collision with a metal were 1.6 decades off, too high in 12, which passes (rev-vdW-DF2 was 1.0 decades off, too high in 10, and passes). The 43 full layers' densities were 27% off, which misses. On metals the outcome was right for 42 of 43 molecules that react on heating, and 18 of 27 that leave whole, which misses. Another 5 of its slowest cases hadn't ended. No rate was checked for a precursor of Mo, Ru or Hf, on a native oxide, or for any precursor on a layer.", "In r²SCAN+rVV10, 39 bound states moved by 0.02 eV on average (1% of the binding), and by 0.2 eV at most. The tops of 34 fastest reactions moved by 0.11 eV (11% of the barrier): four were lower by 0.1 to 0.5 eV, and three were higher, the worst by 0.8 and 1.2 eV. Once a slower reaction's top fell by 0.5 eV, which made it the fastest. Both searches share their potentials and their rules for sites, so they can miss the same path.", "Outside the rates, energies are electronic ones, extrapolated to no smearing, with no zero-point, thermal or entropy terms and no spin–orbit coupling. They hold for this slab and coverage, and the slab's size wasn't varied for this case.", "The face is one ideal slab, without steps, defects or impurities other than any that its description names, and it carries one such molecule in each cell.", "These are calculated steps on ideal slabs, and no forecast of whether or where a film grows, even where the methods agree. A rule that we built on such steps called 22 of 50 published cases of selective deposition rightly (44%), where always saying “no selectivity” gets 25."], "binding": {"value": {"quantity": "adsorption energy, which is negative where it binds. With its sign turned it's the barrier to desorption, if none lies in the way of adsorption", "eV": {"r²SCAN+rVV10": -0.2, "HSE06-D3(BJ)": -0.28, "optB88-vdW": -0.29, "rev-vdW-DF2": -0.21, "ωB97M-V": -0.25}, "agreement": "The slab's 5 methods with dispersion agree on the sign, and span 0.09 eV, or 45% of r²SCAN+rVV10's value."}, "relaxed_poses_above_the_lowest_in_r²SCAN+rVV10_eV": "0.00, 0.00, 0.00, 0.01, 0.01, 0.02. These are the relaxations' own energies, before any search for a lower magnetic state.", "held_by": "no bond or hydrogen bond, going by distances", "shortest_distances_Å": {"its Si to the face's H": 3.09}, "states": {"the surface alone": {"bonded_neighbours_Å": {"Si56": "H80 1.50, Si53 2.34, Si49 2.34, Si38 2.35", "H80": "Si56 1.50"}, "loewdin_charges_e": {"Si56": 0.14, "H80": -0.05, "mean of all atoms": 0.04}, "gap_eV": {"r²SCAN+rVV10": 2.07, "HSE06-D3(BJ)": 2.5}, "band_edges_from_the_vacuum_eV": {"r²SCAN+rVV10": {"highest_filled": -5.3, "lowest_empty": -3.23}, "HSE06-D3(BJ)": {"highest_filled": -5.52, "lowest_empty": -3.02}}, "dipole_e_Å": 0.0}, "the free molecule": {"bonded_neighbours_Å": {"Si85": "H86 1.48, H88 1.48, H87 1.48, C89 1.87"}, "loewdin_charges_e": {"Si85": 0.74, "mean of all atoms": 0.04}, "homo_lumo_gap_eV": {"r²SCAN+rVV10": 8.06, "HSE06-D3(BJ)": 8.33}}, "the bound molecule": {"bonded_neighbours_Å": {"Si56": "H80 1.49, Si49 2.34, Si53 2.35, Si38 2.35", "H80": "Si56 1.49", "Si85": "H88 1.49, H86 1.49, H87 1.49, C89 1.87"}, "loewdin_charges_e": {"Si56": 0.14, "H80": -0.06, "Si85": 0.72, "mean of all atoms": 0.04}, "gap_eV": {"r²SCAN+rVV10": 2.07, "HSE06-D3(BJ)": 2.5}, "dipole_e_Å": 0.0}}, "vibrations": {"method": "r²SCAN+rVV10, harmonic, with imaginary wavenumbers written as negative", "moving_atoms": "CH6Si", "zero_point_energy_less_the_reactants_eV": 0.02, "wavenumbers_per_cm": [3112, 3110, 3027, 2211, 2209, 2208, 1451, 1449, 1271, 957, 953, 933, 876, 874, 704, 518, 513, 212, 96, 83, 55, 36, 24, 16]}, "positions_Å": "Si38 3.85 6.79 12.96; Si49 5.77 4.08 14.88; Si53 1.92 4.09 14.89; Si56 3.85 5.42 14.88; H80 3.86 6.33 16.07; Si85 3.72 5.04 18.87; H86 4.79 6.06 18.71; H87 3.95 3.97 17.87; H88 3.86 4.44 20.22; C89 2.03 5.80 18.66; H90 1.84 6.55 19.43; H91 1.93 6.27 17.69; H92 1.25 5.04 18.74"}, "reactions": [{"sort": "exchange of its H with the face's Si–H", "equation": "Si–H* + SiH₃Me → Si–SiH₂Me* + H₂", "reacting_bonds": {"where_the_path's_search_began": "at a SiH bonded to three Si, with that group's own hydrogen", "bonds_to_form": ["H76–H87", "Si85–Si52"], "bonds_to_break": ["Si52–H76", "Si85–H87"]}, "outcome": "One saddle was found on the path.", "doubts": ["Some of these results are doubtful; see the notes after them."], "values": [{"quantity": "barrier, from the bound molecule to the highest saddle", "eV": {"r²SCAN+rVV10": 2.46, "HSE06-D3(BJ)": 2.45, "optB88-vdW": 2.51, "rev-vdW-DF2": 2.4, "ωB97M-V": 2.83}, "agreement": "The slab's 5 methods with dispersion span 0.43 eV, or 17% of r²SCAN+rVV10's value."}, {"quantity": "energy of the highest saddle, from the reactants apart", "eV": {"r²SCAN+rVV10": 2.26, "HSE06-D3(BJ)": 2.17, "optB88-vdW": 2.23, "rev-vdW-DF2": 2.19, "ωB97M-V": 2.58}, "agreement": "The slab's 5 methods with dispersion agree on the sign, and span 0.41 eV, or 18% of r²SCAN+rVV10's value."}, {"quantity": "reaction energy with all the products on the surface, from the reactants apart", "eV": {"r²SCAN+rVV10": -0.07, "HSE06-D3(BJ)": -0.23, "optB88-vdW": -0.18, "rev-vdW-DF2": -0.13, "ωB97M-V": -0.04}, "agreement": "The slab's 5 methods with dispersion agree on the sign, and span 0.19 eV, about a value near zero."}, {"quantity": "reaction energy with the by-product in the gas, from the reactants apart", "eV": {"r²SCAN+rVV10": -0.04, "HSE06-D3(BJ)": -0.16, "optB88-vdW": -0.11, "rev-vdW-DF2": -0.08, "ωB97M-V": 0.01}, "agreement": "The slab's 5 methods with dispersion lie on both sides of zero, and span 0.17 eV, about a value near zero."}, {"quantity": "desorption energy of the by-product, which includes the surface's relaxation afterwards, with no barrier searched for", "eV": {"r²SCAN+rVV10": 0.03, "HSE06-D3(BJ)": 0.06, "optB88-vdW": 0.07, "rev-vdW-DF2": 0.05, "ωB97M-V": 0.05}, "agreement": "The slab's 5 methods with dispersion agree on the sign, and span 0.04 eV."}], "states": [{"state": "the path's start", "is": "a minimum", "energy_eV": -0.14, "lengths_Å": {"H76–H87": 2.82, "Si85–Si52": 4.19, "Si52–H76": 1.5, "Si85–H87": 1.49}, "bonded_neighbours_Å": {"Si52": "H76 1.50, Si57 2.34, Si59 2.35, Si47 2.35", "H76": "Si52 1.50", "Si85": "H87 1.49, H88 1.49, H86 1.49, C89 1.87", "H87": "Si85 1.49"}, "loewdin_charges_e": {"Si52": 0.14, "H76": -0.06, "Si85": 0.72, "H87": -0.1, "mean of all atoms": 0.04}, "gap_eV": {"r²SCAN+rVV10": 2.07, "HSE06-D3(BJ)": 2.5}, "dipole_e_Å": 0.16}, {"state": "the saddle", "is": "a saddle", "energy_eV": 2.26, "lengths_Å": {"H76–H87": 1.09, "Si85–Si52": 2.75, "Si52–H76": 1.9, "Si85–H87": 1.7}, "angles_deg": {"Si52–H76–H87": 174, "Si85–H87–H76": 68, "H76–Si52–Si85": 36, "H87–Si85–Si52": 81}, "imaginary_wavenumber_per_cm": 1326, "bonded_neighbours_Å": {"Si52": "H76 1.90, Si57 2.34, Si59 2.34, Si47 2.36, Si85 2.75", "H76": "Si85 1.65, Si52 1.90", "Si85": "H86 1.48, H88 1.51, H76 1.65, H87 1.70, C89 1.86, Si52 2.75", "H87": "Si85 1.70"}, "loewdin_charges_e": {"Si52": -0.06, "H76": 0.1, "Si85": 0.85, "H87": -0.12, "mean of all atoms": 0.04}, "gap_eV": {"r²SCAN+rVV10": 1.98, "HSE06-D3(BJ)": 2.43}, "dipole_e_Å": 0.17}, {"state": "the path's end", "is": "a minimum", "energy_eV": -0.07, "lengths_Å": {"H76–H87": 0.74, "Si85–Si52": 2.36, "Si52–H76": 5.57, "Si85–H87": 4.49}, "bonded_neighbours_Å": {"Si52": "Si59 2.35, Si57 2.35, Si85 2.36, Si47 2.37", "H76": "H87 0.74", "Si85": "H86 1.49, H88 1.49, C89 1.87, Si52 2.36", "H87": "H76 0.74"}, "loewdin_charges_e": {"Si52": -0.02, "H76": 0.02, "Si85": 0.59, "H87": 0.05, "mean of all atoms": 0.04}, "gap_eV": {"r²SCAN+rVV10": 2.05, "HSE06-D3(BJ)": 2.49}, "dipole_e_Å": 0.09}, {"state": "the surface after the step", "is": "a minimum", "lengths_Å": {"Si85–Si52": 2.36}, "bonded_neighbours_Å": {"Si52": "Si59 2.35, Si57 2.35, Si85 2.36, Si47 2.36", "Si85": "H86 1.49, H88 1.49, C89 1.87, Si52 2.36"}, "loewdin_charges_e": {"Si52": -0.02, "Si85": 0.59, "mean of all atoms": 0.04}, "gap_eV": {"r²SCAN+rVV10": 2.05, "HSE06-D3(BJ)": 2.49}, "band_edges_from_the_vacuum_eV": {"r²SCAN+rVV10": {"highest_filled": -5.16, "lowest_empty": -3.11}, "HSE06-D3(BJ)": {"highest_filled": -5.4, "lowest_empty": -2.92}}, "dipole_e_Å": 0.09}, {"state": "the leaving gas", "is": "a molecule of H₂", "lengths_Å": {"H76–H87": 0.74}, "bonded_neighbours_Å": {"H76": "H87 0.74", "H87": "H76 0.74"}, "loewdin_charges_e": {"H76": 0.04, "H87": 0.04, "mean of all atoms": 0.04}, "homo_lumo_gap_eV": {"r²SCAN+rVV10": 10.91, "HSE06-D3(BJ)": 11.49}}], "vibrations_at_its_top": {"method": "r²SCAN+rVV10, harmonic, with imaginary wavenumbers written as negative", "moving_atoms": "CH7Si2", "zero_point_energy_less_the_reactants_eV": -0.04, "wavenumbers_per_cm": [3128, 3095, 3017, 2214, 2007, 1707, 1458, 1440, 1432, 1259, 1114, 1020, 980, 943, 853, 802, 707, 685, 503, 428, 364, 360, 289, 152, 130, 98, 81, 38, 32, -1330]}, "positions_Å": {"the saddle": "Si47 9.61 8.15 12.98; Si52 9.61 9.51 14.90; Si57 7.69 10.86 14.88; Si59 11.52 10.86 14.88; H76 9.64 8.06 16.14; Si85 9.56 8.87 17.58; H86 8.15 8.62 17.95; H87 9.61 7.30 16.93; H88 9.69 10.38 17.52; C89 10.96 8.39 18.71; H90 10.82 7.41 19.16; H91 11.89 8.37 18.14; H92 11.08 9.15 19.49", "the surface after the step": "Si47 9.61 8.14 13.02; Si52 9.60 9.52 14.95; Si57 7.69 10.88 14.85; Si59 11.52 10.87 14.88; Si85 9.32 8.88 17.20; H86 7.88 8.56 17.40; H88 9.57 10.20 17.86; C89 10.36 7.58 18.06; H90 10.10 6.58 17.74; H91 11.43 7.74 17.89; H92 10.17 7.66 19.14"}, "notes_on_the_results": {"doubts": ["Another proposed path, which might be lower, came to nothing in DFT. It reacted in another way first."]}}, {"sort": "scission of its Si–H bond", "equation": "SiH₃Me → SiH₂Me* + H*, opening one of the face's Si–Si bonds", "reacting_bonds": {"where_the_path's_search_began": "with the molecule's Si brought to a SiH bonded to three Si, and its H to a SiH bonded to three Si, across the bond between those", "bonds_to_form": ["Si85–Si54", "H86–Si59"], "bonds_to_break": ["Si85–H86", "Si54–Si59"]}, "outcome": "One saddle was found on the path.", "values": [{"quantity": "barrier, from the bound molecule to the highest saddle", "eV": {"r²SCAN+rVV10": 2.56, "HSE06-D3(BJ)": 2.56, "optB88-vdW": 2.62, "rev-vdW-DF2": 2.48, "ωB97M-V": 2.94}, "agreement": "The slab's 5 methods with dispersion span 0.46 eV, or 18% of r²SCAN+rVV10's value."}, {"quantity": "energy of the highest saddle, from the reactants apart", "eV": {"r²SCAN+rVV10": 2.36, "HSE06-D3(BJ)": 2.28, "optB88-vdW": 2.33, "rev-vdW-DF2": 2.27, "ωB97M-V": 2.69}, "agreement": "The slab's 5 methods with dispersion agree on the sign, and span 0.42 eV, or 18% of r²SCAN+rVV10's value."}, {"quantity": "reaction energy with all the products on the surface, from the reactants apart", "eV": {"r²SCAN+rVV10": 0.85, "HSE06-D3(BJ)": 0.65, "optB88-vdW": 0.79, "rev-vdW-DF2": 0.83, "ωB97M-V": 0.74}, "agreement": "The slab's 5 methods with dispersion agree on the sign, and span 0.20 eV, or 24% of r²SCAN+rVV10's value."}], "states": [{"state": "the saddle", "is": "a saddle", "energy_eV": 2.36, "lengths_Å": {"Si85–Si54": 2.45, "H86–Si59": 1.8, "Si85–H86": 1.96, "Si54–Si59": 2.5}, "angles_deg": {"H86–Si85–Si54": 46, "Si59–Si54–Si85": 95, "Si85–H86–Si59": 151, "Si54–Si59–H86": 45}, "imaginary_wavenumber_per_cm": 624, "bonded_neighbours_Å": {"Si54": "H78 1.54, H86 1.77, Si43 2.39, Si55 2.41, Si85 2.45, Si59 2.50", "Si59": "H83 1.50, H86 1.80, Si52 2.35, Si41 2.36, Si54 2.50", "Si85": "H87 1.49, H88 1.49, C89 1.87, Si54 2.45", "H86": "Si54 1.77, Si59 1.80"}, "loewdin_charges_e": {"Si54": 0.16, "Si59": 0.24, "Si85": 0.65, "H86": -0.05, "mean of all atoms": 0.04}, "gap_eV": {"r²SCAN+rVV10": 1.75, "HSE06-D3(BJ)": 2.19}, "dipole_e_Å": 0.18}, {"state": "the path's end", "is": "a minimum", "energy_eV": 0.85, "lengths_Å": {"Si85–Si54": 2.36, "H86–Si59": 1.49, "Si85–H86": 3.17, "Si54–Si59": 3.34}, "bonded_neighbours_Å": {"Si54": "H78 1.49, Si43 2.31, Si55 2.33, Si85 2.36", "Si59": "H86 1.49, H83 1.49, Si52 2.35, Si41 2.37", "Si85": "H88 1.48, H87 1.49, C89 1.87, Si54 2.36", "H86": "Si59 1.49"}, "loewdin_charges_e": {"Si54": 0.1, "Si59": 0.29, "Si85": 0.59, "H86": -0.09, "mean of all atoms": 0.04}, "gap_eV": {"r²SCAN+rVV10": 2.03, "HSE06-D3(BJ)": 2.47}, "dipole_e_Å": 0.13}]}], "rates": {"about": "Rates are by transition-state theory, from each named method's energies on r²SCAN+rVV10's structures, with a value for each temperature. The spread is the range of the methods' logarithms. rev-vdW-DF2 and optB88-vdW are close kin, so their agreement shows little. Gases are ideal, with their translation, rigid rotation, symmetry number and spin. Calculated vibrations are r²SCAN+rVV10's harmonic ones, of the whole molecule and of the surface's light atoms that it engages. A small imaginary one counts as real, and any under 50 cm⁻¹ is raised to that. Estimated vibrations come from a rule of ours, which turns a gas's rigid motions into soft vibrations and is fitted to calculated ones, so their prefactors are only typical ones. On 919 calculated states, most of them outside that fit, it misses the free energy's thermal part by 12% on average (about 13-fold in a rate at 280 °C), and by far more with bulky ligands, so it's shifted to match a like calculated state where there is one. Every site is taken to cover 0.2 nm², to match the calculated one, to ignore its neighbours and to trap each molecule that strikes it while it's empty. Desorption follows from that by detailed balance. “At once” marks a constant over kT/h, about 10¹³ s⁻¹, where this theory fails and no spread is given. A reaction's rate is how fast an unreacted site is converted for good, if that were its only reaction. A product can fall back until its by-product leaves, or until a further step uses it up, which is assumed to take a second. Only the time that a site spends unreacted is counted, so a rate can exceed that step's. The rate includes the wait for a molecule, so it can't exceed the collisions, and methods that all reach that limit may still differ on the barrier. Tunnelling, other conformers and a weakly bound molecule's free gliding are left out, so the spread isn't the whole error. These are single steps on an ideal face, and not rates of growth.", "celsius": [150, 250, 350, 450], "gas_pressure_Pa": 10, "log10_collisions_with_a_site_per_second": [4.6, 4.5, 4.5, 4.5], "the_whole_molecule": {"vibrations": "calculated", "entropy_of_adsorption_J_per_mol_K_at_250_C_and_1_bar": -117, "desorption": {"log10_rate_constant_per_second": {"r²SCAN+rVV10": ["at once", "at once", "at once", "at once"], "rev-vdW-DF2": ["at once", "at once", "at once", "at once"], "optB88-vdW": [12.3, 12.7, 13.0, 13.2], "HSE06-D3(BJ)": [12.4, 12.8, 13.1, "at once"], "ωB97M-V": [12.7, "at once", "at once", "at once"]}}, "log10_share_of_sites_taken_if_it_did_not_react": {"r²SCAN+rVV10": [-8.8, -9.1, -9.2, -9.3], "rev-vdW-DF2": [-8.7, -9.0, -9.1, -9.2], "optB88-vdW": [-7.7, -8.2, -8.5, -8.7], "HSE06-D3(BJ)": [-7.9, -8.3, -8.6, -8.8], "ωB97M-V": [-8.1, -8.5, -8.8, -8.9], "spread": [1.1, 0.9, 0.7, 0.6]}}, "reactions": [{"equation": "Si–H* + SiH₃Me → Si–SiH₂Me* + H₂", "vibrations": "calculated", "over_its_transition_state_from_the_bound_molecule": {"log10_prefactor_per_second_at_250_C": 11.8, "arrhenius_activation_energy_eV_at_250_C": {"r²SCAN+rVV10": 2.39, "rev-vdW-DF2": 2.34, "optB88-vdW": 2.45, "HSE06-D3(BJ)": 2.38, "ωB97M-V": 2.77}, "log10_rate_constant_per_second": {"r²SCAN+rVV10": [-16.7, -11.2, -7.5, -4.8], "rev-vdW-DF2": [-16.0, -10.7, -7.1, -4.5], "optB88-vdW": [-17.3, -11.8, -8.0, -5.2], "HSE06-D3(BJ)": [-16.5, -11.1, -7.4, -4.8], "ωB97M-V": [-21.1, -14.8, -10.5, -7.4], "spread": [5.1, 4.1, 3.4, 2.9]}}, "log10_reverse_rate_constant_per_second": {"r²SCAN+rVV10": [-17.6, -12.4, -8.9, -6.4], "rev-vdW-DF2": [-17.6, -12.4, -8.9, -6.4], "optB88-vdW": [-18.5, -13.1, -9.5, -6.9], "HSE06-D3(BJ)": [-18.4, -13.1, -9.5, -6.9], "ωB97M-V": [-21.0, -15.2, -11.2, -8.4], "spread": [3.4, 2.8, 2.3, 2.0]}, "desorption_of_its_by_product": {"log10_prefactor_per_second_at_250_C": 11.2, "log10_rate_constant_per_second": {"r²SCAN+rVV10": [11.9, 11.7, 11.6, 11.5], "rev-vdW-DF2": [11.6, 11.5, 11.4, 11.4], "optB88-vdW": [11.4, 11.3, 11.3, 11.2], "HSE06-D3(BJ)": [11.5, 11.4, 11.4, 11.3], "ωB97M-V": [11.7, 11.6, 11.5, 11.4], "spread": [0.5, 0.4, 0.3, 0.3]}}, "log10_chance_that_a_colliding_molecule_reacts_before_it_leaves": {"r²SCAN+rVV10": [-30.0, -24.8, -21.2, -18.6], "rev-vdW-DF2": [-29.3, -24.2, -20.7, -18.2], "optB88-vdW": [-29.7, -24.5, -21.0, -18.4], "HSE06-D3(BJ)": [-29.0, -24.0, -20.5, -18.0], "ωB97M-V": [-33.8, -27.9, -23.8, -20.8], "spread": [4.8, 3.9, 3.3, 2.8]}, "log10_rate_per_site_per_second_if_it_were_the_only_reaction": {"r²SCAN+rVV10": [-25.5, -20.3, -16.7, -14.2], "rev-vdW-DF2": [-24.7, -19.7, -16.2, -13.7], "optB88-vdW": [-25.1, -20.0, -16.5, -13.9], "HSE06-D3(BJ)": [-24.4, -19.4, -16.0, -13.5], "ωB97M-V": [-29.3, -23.4, -19.3, -16.4], "spread": [4.9, 4.0, 3.3, 2.9]}}, {"equation": "SiH₃Me → SiH₂Me* + H*, opening one of the face's Si–Si bonds", "note": "By r²SCAN+rVV10 at 350 °C its product mostly falls back, so its rate rests on the assumed further step, and would be higher if that is quicker.", "vibrations": "calculated and estimated", "over_its_transition_state_from_the_bound_molecule": {"log10_prefactor_per_second_at_250_C": 11.4, "log10_rate_constant_per_second": {"r²SCAN+rVV10": [-18.3, -12.6, -8.8, -6.0], "rev-vdW-DF2": [-17.4, -11.9, -8.2, -5.4], "optB88-vdW": [-19.0, -13.2, -9.2, -6.4], "HSE06-D3(BJ)": [-18.3, -12.6, -8.8, -6.0], "ωB97M-V": [-22.8, -16.3, -11.9, -8.6], "spread": [5.4, 4.4, 3.7, 3.2]}}, "log10_rate_per_site_per_second_if_it_were_the_only_reaction": {"r²SCAN+rVV10": [-27.1, -21.7, -19.4, -18.3], "rev-vdW-DF2": [-26.0, -21.0, -19.2, -18.2], "optB88-vdW": [-26.7, -21.4, -18.8, -17.9], "HSE06-D3(BJ)": [-26.1, -20.9, -17.8, -16.9], "ωB97M-V": [-31.0, -24.8, -20.6, -17.9], "spread": [5.0, 3.9, 2.8, 1.4]}}]}, "run_times": ["placing of the adsorbate's starts, by geometry alone: 3 s on 4 vCPUs (AMD EPYC).", "relaxations with a learned potential, and not DFT, 2 runs (92 atoms): 1 to 19 s each on one shared H100.", "anneals by molecular dynamics, and relaxations with a learned potential, and not DFT, 3 runs (90 to 92 atoms): 16 to 62 s each on one shared H100.", "search for poses with the learned potential PET-MAD-S 1.6.0 and D3 (92 atoms): 622 s on 16 vCPUs (Intel Xeon).", "r²SCAN+rVV10 relaxation, with the learned potential PET-MAD choosing the steps, 13 runs (84 to 92 atoms): 32 to 112 s each on 16 vCPUs (AMD EPYC, Intel Xeon).", "r²SCAN+rVV10 single point, with a search for lower electronic states, 14 runs (84 to 92 atoms): 52 to 290 s each on 16 vCPUs (AMD EPYC, Intel Xeon).", "r²SCAN+rVV10 relaxation of a molecule in the DFT code, with the learned potential PET-MAD choosing the steps, 2 runs (2 to 8 atoms): 23 to 48 s each on 8 vCPUs (Intel Xeon).", "r²SCAN+rVV10 single point of a molecule in the DFT code, with a search for lower electronic states, 2 runs (2 to 8 atoms): 38 to 48 s each on 8 vCPUs (Intel Xeon).", "search for the step's paths with the learned potential PET-MAD and D3(BJ), 2 runs (92 atoms): 2,108 to 2,136 s each on 16 vCPUs (Intel Xeon).", "first guesses at the step's saddles with the learned potential PET-MAD and D3(BJ), 2 runs (92 atoms): 228 to 244 s each on 16 vCPUs (AMD EPYC, Intel Xeon).", "searches for saddles and their ends with a learned potential, and not DFT, 6 runs (92 atoms): 8 to 211 s each on one shared H100.", "turning groups about their bonds, with no energies, 2 runs: 3 s each on 4 vCPUs (AMD EPYC).", "checks of the proposed structures with the learned potential PET-MAD and D3(BJ), 2 runs (92 atoms): 49 to 53 s each on 8 vCPUs (Intel Xeon).", "r²SCAN+rVV10 search for saddles and their ends in the DFT code, with the learned potential PET-MAD choosing the steps, 2 runs (92 atoms): 782 to 1,336 s each on 32 vCPUs (AMD EPYC, Intel Xeon).", "rev-vdW-DF2 single point of a molecule in the DFT code, with a search for lower electronic states, 2 runs (2 to 8 atoms): 15 to 67 s each on 8 vCPUs (Intel Xeon).", "optB88-vdW single point of a molecule in the DFT code, with a search for lower electronic states, 2 runs (2 to 8 atoms): 14 to 63 s each on 8 vCPUs (Intel Xeon).", "HSE06-D3(BJ) single point of a molecule in the DFT code, with a search for lower electronic states, 2 runs (2 to 8 atoms): 13 to 83 s each on 8 vCPUs (Intel Xeon).", "ωB97M-V single point of a molecule in the DFT code, with a search for lower electronic states, 2 runs (2 to 8 atoms): 41 to 57 s each on 8 vCPUs (AMD EPYC, Intel Xeon).", "rev-vdW-DF2 single point, with a search for lower electronic states, 2 runs (84 to 92 atoms): 33 to 133 s each on 16 vCPUs (AMD EPYC, Intel Xeon).", "optB88-vdW single point, with a search for lower electronic states, 2 runs (84 to 92 atoms): 45 to 142 s each on 16 vCPUs (AMD EPYC, Intel Xeon).", "HSE06-D3(BJ) single point, with a search for lower electronic states, 2 runs (84 to 92 atoms): 248 to 778 s each on 16 vCPUs (AMD EPYC, Intel Xeon).", "ωB97M-V single point, with a search for lower electronic states, 2 runs (84 to 92 atoms): 2,398 to 3,301 s each on 16 vCPUs (Intel Xeon).", "rev-vdW-DF2 single points on 4 structures in the DFT code, with a search for lower electronic states (92 atoms): 471 s on 16 vCPUs (Intel Xeon).", "optB88-vdW single points on 4 structures in the DFT code, with a search for lower electronic states (92 atoms): 553 s on 16 vCPUs (Intel Xeon).", "HSE06-D3(BJ) single points on 4 structures in the DFT code, with a search for lower electronic states (92 atoms): 1,206 s on 16 vCPUs (AMD EPYC).", "ωB97M-V single points on 4 structures in the DFT code, with a search for lower electronic states (92 atoms): 13,325 s on 16 vCPUs (Intel Xeon).", "rev-vdW-DF2 single points on 3 structures in the DFT code, with a search for lower electronic states (92 atoms): 272 s on 16 vCPUs (Intel Xeon).", "optB88-vdW single points on 3 structures in the DFT code, with a search for lower electronic states (92 atoms): 123 s on 16 vCPUs (AMD EPYC).", "HSE06-D3(BJ) single points on 3 structures in the DFT code, with a search for lower electronic states (92 atoms): 2,428 s on 16 vCPUs (Intel Xeon).", "ωB97M-V single points on 3 structures in the DFT code, with a search for lower electronic states (92 atoms): 7,915 s on 16 vCPUs (Intel Xeon).", "r²SCAN+rVV10 force constants by finite differences in the DFT code, 7 runs (84 to 92 atoms): 102 to 1,708 s each on 16 vCPUs (AMD EPYC, Intel Xeon).", "r²SCAN+rVV10 force constants by finite differences in the DFT code, 2 runs (2 to 8 atoms): 93 to 513 s each on 8 vCPUs (Intel Xeon)."]}